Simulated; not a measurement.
{"title": "Solution and diffusion of F in amorphous Ru₈₀P₂₀", "host": "amorphous Ru₈₀P₂₀", "guest": "F", "method": "Plane-wave PAW DFT in VASP 6.6.1, as means over periodic cells of 100 to 120 atoms that learned potentials quenched. The learned potential PET-MAD-S 1.6 mapped the guest's sites and hops. r²SCAN chose among them, and relaxed the lowest site and the highest saddle. PBEsol and RPBE are single points on those structures, scaled to their own volumes of the host, and may themselves prefer others. The searches, relaxations and vibrations used 400 eV, the k-point (¼, ¼, ¼), Gaussian smearing of 0.15 eV and, for most elements, cheaper PAW files. The final single points used 500 eV, a shifted 2×2×2 mesh and smearing of 0.1 eV, extrapolated to none, with the files F_GW_new, P_h, Ru_pv. Atoms were moved without spin. r²SCAN's final run was repeated from starting moments for the glass alone, and for another structure if that or a rough test of its own gained over 0.01 eV. The lower counts, and the other methods have no spin. r²SCAN favours moments, so a few μB in a cell needn't mean that the real glass is magnetic. The potential's own forces on the glass alone were subtracted from it, and we added weak springs against the glass's rearrangements, which it puts too low. Sites and tops were ranked by DFT's single points, less the potential's estimate of their further relaxation, and it also chose the steps of DFT's relaxations. The highest saddle was converged on DFT's forces, has a negative curvature along its mode, and was relaxed to both sides. The energies of the other sites and tops are r²SCAN's single points at structures that the potential relaxed, and so are too high, and can lie over the converged saddle. The chain's neighbours and jumps are all the potential's, and its sample of places is spread evenly over the potential's ranking.", "lab_check": "This sort of case hasn't been checked against measurements. For H in metallic glasses, the same calculation mostly gave barriers that were too high, by 30 to 80%, and too low a D.", "known_errors": "Six cells with H, O or F were repeated in r²SCAN in four ways: on a 3×3×3 mesh, at 600 eV with more exact PAW files, relaxed on the final settings, and in a second program (our DFT code). The activation energy of diffusion moved by at most 0.08 eV or 6%, and the solution energy by at most 0.03 eV or 14% for H, and 0.11 eV or 3% for O and F. The search can err by more. A harder map, from another seed, changed neither energy in three cells with H. In six with O or F it left the solution energy alone, and changed the activation energy by −7 to +3%, or once by −13% through a fall of the glass's own. In three with Cl it moved the solution energy by −0.9 to +0.2 eV (up to 70%), and the activation energy by −8 to +39%. Relaxing four more sites in DFT gave a lower total energy in 2 of 12 cells with O or F, by 8 and 24% of the activation energy, perhaps through falls of the glass's own. No other guest had these tests. They came before a further search, with the guest in each host atom's place, which a cell names if it had it. Between the cells of one glass, the activation energy of diffusion has a standard deviation of about 15%. The solution energy's is 0.06 eV for H in alloys and 0.2 eV in nitrides and carbides (of a typical 0.4 eV), 0.2 to 0.3 eV for N, O and F (about 10%), 0.3 to 0.4 eV for B, C and Cl (35 to 50%), and 0.2, 0.45 and 0.7 eV for He, S and Ar (about 20%). Br's is 0.7 eV, as large as its typical value. A smaller difference between two hosts may be chance.", "the_host": {"cells": "3 periodic cells with no surface, chosen from four or five for a low energy and no strong Bragg peak, though so small a cell can be partly ordered or demixed. Learned potentials quenched them from the melt (NEP89, under 1 GPa, at about 2 and 40 K/ps). The learned PET-MAD-S 1.6 annealed each briefly and kept whichever of 500 or more local disturbances, swaps of unlike atoms among them, lowered it, and r²SCAN relaxed it to about zero stress, in our DFT code, which also gave its density and modulus. Such a glass can still settle further, and a deposited film can be more porous, less pure or crystalline.", "atoms_in_a_cell": {"P": 20, "Ru": 80}, "density_g_cm3": 10.66, "rough_bulk_modulus_GPa": 290.0}, "definitions": "The guest is one added, neutral atom in a cell of fixed size. No atom is taken out, so a slow reaction with the film could end lower. Its solution energy is that of the lowest site found, over the glass and one atom's share of F₂ gas, in the same method. The activation energy of permeation is that of the highest saddle on the lowest chain of hops found that repeats without end, in whichever direction is easiest, from the same zero, and can be negative. That of diffusion is the difference of the two. Both are for a dilute guest that has found the lowest site, with no pores, surfaces or other guests, and none of the three includes vibrations. A chain restores the glass once in each period, so any easier way that leaves it changed, as by trading places with its atoms, is missed. Sites at which the potential shows that the glass has had a fall of its own aren't used. Where DFT still finds that the glass's moves at the site or the saddle lower it without the guest, that energy counts from the lower glass. The guest's own damage can hide such a fall, and none is taken out of the total energies of the chain and the other places. Vibrations are the guest's own, harmonic, with the host held, and at the saddle the two highest count. All three can be real there, since the unstable mode also moves the host. A zero-point term is to be added to its energy. D can be off by several orders of magnitude, and by most when cold. It's the chain's mean squared jump times the quantum harmonic rate from the lowest site over the highest saddle, with no tunnelling, no other sites filled and no other saddles. Its mean over the cells is geometric. A partial volume comes from the rise in pressure and the host's rough bulk modulus, and so does the estimated change at a relaxed volume, which isn't included in any value. Neighbours are at most 15% farther than the nearest atom, or 28% once each distance is divided by the sum of the two covalent radii. atoms_near gives the x, y and z from the guest, in Å, of the atoms within 3.4 Å. Charges are Bader's.", "means_over_the_cells": {"solution_energy_eV": {"PBEsol": -0.54, "RPBE": -0.32}, "activation_energy_of_permeation_eV": {"r²SCAN": 0.98, "PBEsol": 1.34, "RPBE": 1.36}, "activation_energy_of_diffusion_eV": {"r²SCAN": 2.03, "PBEsol": 2.01, "RPBE": 1.86}, "zero-point_terms_eV": {"r²SCAN": {"solution_energy": 0.02, "activation_energy_of_permeation": 0.02, "activation_energy_of_diffusion": 0.0}}, "log10_of_D_in_m²_per_s": {"25 °C": {"r²SCAN": -41.5, "PBEsol": -41.1, "RPBE": -38.5, "spread": 3.0}, "100 °C": {"r²SCAN": -34.6, "PBEsol": -34.3, "RPBE": -32.2, "spread": 2.4}, "400 °C": {"r²SCAN": -22.3, "PBEsol": -22.2, "RPBE": -21.0, "spread": 1.3}}, "log10_of_the_ideal_gas's_pressure_in_bar_that_half_fills_the_lowest_site": {"25 °C": {"r²SCAN": -20.6, "PBEsol": -9.4, "RPBE": -2.0, "spread": 18.6}, "100 °C": {"r²SCAN": -14.8, "PBEsol": -5.9, "RPBE": 0.1, "spread": 14.8}, "400 °C": {"r²SCAN": -4.6, "PBEsol": 0.3, "RPBE": 3.6, "spread": 8.2}}}, "methods_agree_on_the_sign_of": {"solution_energy": true, "activation_energy_of_permeation": true}, "methods'_spread_as_a_%_of_the_activation_energy_of_diffusion": 9, "by_cell": {"cell 1": {"search": "On the potential, 220 starts, 100 shakes of the lower sites and 441 rough paths gave sites at 123 places over 1 Å apart, and 48 saddles. No saddles were found to join 12 of the paths that were refined, which count by their highest points. In its further search for the lowest site, 813 starts had the guest in a host atom's place, and that atom in a hole beside it.", "solution_energy_eV": {"PBEsol": -0.53, "RPBE": -0.39}, "activation_energy_of_permeation_eV": {"PBEsol": 1.42, "RPBE": 1.43}, "activation_energy_of_diffusion_eV": {"r²SCAN": 2.03, "PBEsol": 1.95, "RPBE": 1.82}, "r²SCAN": {"lowest_site": {"neighbours_Å": "Ru 2.17, Ru 2.25, Ru 2.45, Ru 2.47", "charge_e": -0.72, "cell's_moment_μB": {"with_the_guest": 0.0, "glass_alone": 0.0}, "wavenumbers_per_cm": "207, 213, 292", "partial_volume_Å³": 13.1, "estimated_change_at_a_relaxed_volume_eV": -0.19, "host's_largest_move_Å": "Ru 2.39", "without_the_guest": "the glass relaxes to another state, at +0.63 eV on the searches' settings", "atoms_near": "Ru 0.43 1.89 -0.99; Ru 1.52 -1.61 0.42; Ru -0.24 -1.25 2.10; Ru -0.73 1.65 1.69; P 0.65 0.09 -2.64; Ru 0.01 -2.07 -1.86; Ru 2.83 0.76 0.08; Ru -1.59 0.47 -2.44; Ru -3.00 0.10 -0.03; Ru -1.64 -2.50 0.42; P -2.26 -0.06 2.08; Ru 1.60 0.59 2.64; P -2.37 -1.54 -1.55; Ru 2.54 -1.09 -1.87"}, "highest_saddle": {"neighbours_Å": "Ru 2.00, Ru 2.12, P 2.16", "charge_e": -0.74, "cell's_moment_μB": {"with_the_guest": 0.0, "glass_alone": 0.0}, "wavenumbers_per_cm": "94i, 298, 482", "partial_volume_Å³": 13.9, "estimated_change_at_a_relaxed_volume_eV": -0.21, "host's_largest_move_Å": "P 1.25", "without_the_guest": "the glass relaxes back", "atoms_near": "Ru 0.24 -0.58 -1.90; Ru 1.07 1.44 1.13; P -1.42 -0.61 1.51; P -0.05 2.48 -0.94; Ru 2.30 -1.32 0.48; Ru -0.33 -2.53 1.03; Ru -2.07 1.56 1.22; Ru -2.59 -0.55 -1.37; Ru 0.37 -0.47 2.93; P 2.55 -0.49 -1.69; Ru 2.18 1.80 -1.38; Ru -0.94 -2.83 -1.54"}, "total_energies_over_the_lowest_site's_on_the_searches'_settings_eV": {"an_even_sample_of_the_places": [["3 Ru", 1.0], ["3 Ru", 1.33], ["4 Ru", 1.79], ["4 Ru", 1.69], ["4 Ru", 1.88], ["5 Ru", 2.42], ["4 Ru", 2.12], ["1 P, 4 Ru", 2.59], ["3 Ru", 2.71], ["1 P, 3 Ru", 2.91]], "one_period_of_the_chain": [{"from": "4 Ru", "site_eV": 2.06, "jump_Å": 2.3, "through": "1 P, 2 Ru", "converged_saddle_eV": 2.13}, {"from": "4 Ru", "site_eV": 1.78, "jump_Å": 0.7, "through": "4 Ru", "top_eV": 1.81}, {"from": "3 Ru", "site_eV": 1.41, "jump_Å": 0.5, "saddle": "none on the potential"}, {"from": "3 Ru", "site_eV": 1.52, "jump_Å": 2.2, "through": "1 P, 4 Ru", "rough_path's_top_eV": 1.96}, {"from": "4 Ru", "site_eV": 1.82, "jump_Å": 0.1, "through": "4 Ru", "top_eV": 1.83}, {"from": "3 Ru", "site_eV": 1.66, "jump_Å": 2.9, "through": "1 P, 3 Ru", "top_eV": 2.15}, {"from": "5 Ru", "site_eV": 1.02, "jump_Å": 2.1, "through": "4 Ru", "top_eV": 1.07}, {"from": "2 Ru", "site_eV": 0.99, "jump_Å": 0.8, "through": "3 Ru", "top_eV": 1.07}, {"from": "3 Ru", "site_eV": 0.91, "jump_Å": 1.6, "through": "3 Ru", "rough_path's_top_eV": 1.27}, {"from": "3 Ru", "site_eV": 1.0, "jump_Å": 2.7, "through": "5 Ru", "rough_path's_top_eV": 1.39}, {"from": "4 Ru", "site_eV": 0.46, "jump_Å": 2.2, "through": "2 Ru", "top_eV": 2.34}, {"from": "4 Ru", "site_eV": 2.0, "jump_Å": 0.1, "through": "4 Ru", "top_eV": 2.04}]}}}, "cell 2": {"search": "On the potential, 220 starts, 100 shakes of the lower sites and 356 rough paths gave sites at 111 places over 1 Å apart, and 59 saddles. No saddles were found to join 8 of the paths that were refined, which count by their highest points. In its further search for the lowest site, 811 starts had the guest in a host atom's place, and that atom in a hole beside it.", "solution_energy_eV": {"r²SCAN": -0.49, "PBEsol": -0.27, "RPBE": 0.05}, "no_activation_energy": "DFT converged no saddle at the highest top of the lowest chain. r²SCAN's single point at the potential's structure for that top lies 1.81 eV over the lowest site, in total energy on the searches' settings.", "r²SCAN": {"lowest_site": {"neighbours_Å": "Ru 2.13, Ru 2.17, Ru 2.20, Ru 2.48, Ru 2.71", "charge_e": -0.72, "cell's_moment_μB": {"with_the_guest": 0.0, "glass_alone": 0.0}, "wavenumbers_per_cm": "218, 294, 351", "partial_volume_Å³": 8.8, "estimated_change_at_a_relaxed_volume_eV": -0.1, "host's_largest_move_Å": "Ru 1.22", "without_the_guest": "the glass relaxes back", "atoms_near": "Ru -1.68 -1.31 0.17; Ru -0.86 1.32 -1.49; Ru 1.90 -1.10 0.20; Ru 0.01 1.15 2.20; Ru 0.84 2.57 0.10; P 0.44 -0.26 -2.69; Ru 0.13 -1.75 2.25; P -1.79 2.10 1.10; Ru 0.22 -3.18 -0.04; Ru 2.59 1.29 1.46; Ru -0.91 -2.14 -2.26; Ru 1.81 1.60 -2.23; Ru -2.22 -0.28 2.46; P 3.22 0.72 -0.67"}, "total_energies_over_the_lowest_site's_on_the_searches'_settings_eV": {"an_even_sample_of_the_places": [["4 Ru", 0.49], ["3 Ru"], ["5 Ru", 0.91], ["4 Ru", 1.53], ["4 Ru", 1.59], ["4 Ru", 1.49], ["4 Ru", 1.98], ["4 Ru", 2.31], ["4 Ru", 2.01], ["4 Ru", 2.55]]}}}, "cell 3": {"search": "On the potential, 220 starts, 100 shakes of the lower sites and 293 rough paths gave sites at 116 places over 1 Å apart, and 45 saddles. No saddles were found to join 6 of the paths that were refined, which count by their highest points. In its further search for the lowest site, 833 starts had the guest in a host atom's place, and that atom in a hole beside it.", "solution_energy_eV": {"r²SCAN": -1.19, "PBEsol": -0.81, "RPBE": -0.61}, "activation_energy_of_permeation_eV": {"PBEsol": 1.26, "RPBE": 1.29}, "activation_energy_of_diffusion_eV": {"r²SCAN": 2.04, "PBEsol": 2.07, "RPBE": 1.9}, "r²SCAN": {"lowest_site": {"neighbours_Å": "Ru 2.06, Ru 2.11, Ru 2.51, Ru 2.61", "charge_e": -0.73, "cell's_moment_μB": {"with_the_guest": 0.0, "glass_alone": 0.0}, "wavenumbers_per_cm": "152, 268, 432", "partial_volume_Å³": 11.1, "estimated_change_at_a_relaxed_volume_eV": -0.14, "host's_largest_move_Å": "P 1.29", "without_the_guest": "the glass relaxes to another state, at +0.33 eV on the searches' settings", "atoms_near": "Ru -0.80 -1.89 -0.16; Ru -0.58 2.01 -0.28; Ru 2.03 1.44 0.37; Ru 1.95 -0.24 -1.72; P 1.64 -0.18 2.07; P -1.67 -1.28 1.83; P -2.22 1.02 -1.57; P 1.20 -2.35 -1.33; Ru -0.26 0.44 -3.02; Ru 2.44 -1.86 0.65; Ru -2.28 0.98 1.97; Ru -3.16 -0.57 -0.20"}, "highest_saddle": {"neighbours_Å": "Ru 2.09, Ru 2.16, Ru 2.19, Ru 2.24", "charge_e": -0.73, "cell's_moment_μB": {"with_the_guest": 0.0, "glass_alone": 0.0}, "wavenumbers_per_cm": "191, 315, 453", "partial_volume_Å³": 13.8, "estimated_change_at_a_relaxed_volume_eV": -0.2, "host's_largest_move_Å": "Ru 1.08", "without_the_guest": "the glass relaxes back", "atoms_near": "Ru 1.28 -0.45 1.60; Ru 0.00 1.98 -0.86; Ru -1.54 -0.55 1.47; Ru 0.65 -2.02 -0.74; P -1.84 0.83 -1.47; P 1.35 -0.36 -2.26; P -0.26 1.10 2.50; Ru 3.13 -0.14 -0.72; Ru -1.67 -1.19 -2.50; Ru 2.58 1.74 1.27"}, "total_energies_over_the_lowest_site's_on_the_searches'_settings_eV": {"an_even_sample_of_the_places": [["6 Ru", 1.09], ["1 P, 4 Ru", 1.33], ["4 Ru", 1.82], ["4 Ru", 1.78], ["4 Ru", 1.9], ["5 Ru", 2.11], ["5 Ru", 2.35], ["4 Ru", 2.37], ["4 Ru", 2.19], ["5 Ru", 3.18]], "one_period_of_the_chain": [{"from": "4 Ru", "site_eV": 2.23, "jump_Å": 1.1, "through": "4 Ru", "converged_saddle_eV": 1.95}, {"from": "5 Ru", "site_eV": 1.62, "jump_Å": 0.8, "through": "5 Ru", "top_eV": 1.68}, {"from": "6 Ru", "site_eV": 1.56, "jump_Å": 1.8, "through": "5 Ru", "top_eV": 1.65}, {"from": "4 Ru", "site_eV": 1.3, "jump_Å": 1.0, "through": "4 Ru", "top_eV": 1.53}, {"from": "4 Ru", "site_eV": 1.45, "jump_Å": 1.0, "saddle": "none on the potential"}, {"from": "4 Ru", "site_eV": 1.72, "jump_Å": 0.7, "through": "3 Ru", "top_eV": 1.76}, {"from": "3 Ru", "site_eV": 1.64, "jump_Å": 1.2, "through": "5 Ru", "top_eV": 2.06}, {"from": "5 Ru", "site_eV": 1.95, "jump_Å": 0.8, "through": "5 Ru", "top_eV": 2.15}, {"from": "4 Ru", "site_eV": 2.09, "jump_Å": 1.1, "saddle": "none on the potential"}, {"from": "4 Ru", "site_eV": 1.66, "jump_Å": 1.9, "through": "6 Ru", "top_eV": 2.11}, {"from": "3 Ru", "site_eV": 1.25, "jump_Å": 1.1, "saddle": "none on the potential"}, {"from": "4 Ru", "site_eV": 1.9, "jump_Å": 1.3, "through": "4 Ru", "top_eV": 2.01}, {"from": "4 Ru", "site_eV": 1.77, "jump_Å": 1.4, "through": "3 Ru", "top_eV": 2.12}, {"from": "4 Ru", "site_eV": 1.75, "jump_Å": 2.6, "through": "3 Ru", "top_eV": 1.82}, {"from": "6 Ru", "site_eV": 1.13, "jump_Å": 2.4, "saddle": "none on the potential"}, {"from": "4 Ru", "site_eV": 1.9, "jump_Å": 1.5, "through": "5 Ru", "converged_saddle_eV": 1.89}, {"from": "4 Ru", "site_eV": 1.58, "jump_Å": 0.2, "through": "4 Ru", "top_eV": 1.69}, {"from": "4 Ru", "site_eV": 1.7, "jump_Å": 1.1, "through": "4 Ru", "top_eV": 1.7}, {"from": "4 Ru", "site_eV": 1.09, "jump_Å": 1.0, "through": "3 Ru", "top_eV": 1.95}, {"from": "4 Ru", "site_eV": 2.05, "jump_Å": 1.3, "through": "5 Ru", "top_eV": 2.24}, {"from": "3 Ru", "site_eV": 1.88, "jump_Å": 0.3, "through": "4 Ru", "top_eV": 1.93}, {"from": "4 Ru", "site_eV": 1.9, "jump_Å": 1.3, "through": "4 Ru", "top_eV": 2.13}, {"from": "3 Ru", "site_eV": 1.73, "jump_Å": 0.1, "through": "3 Ru", "top_eV": 1.53}, {"from": "3 Ru", "site_eV": 1.27, "jump_Å": 0.5, "through": "3 Ru", "top_eV": 1.43}, {"from": "4 Ru", "site_eV": 0.42, "jump_Å": 2.5, "through": "4 Ru", "top_eV": 2.18}, {"from": "4 Ru", "site_eV": 1.93, "jump_Å": 0.2, "saddle": "none on the potential"}, {"from": "4 Ru", "site_eV": 1.6, "jump_Å": 0.6, "through": "4 Ru", "top_eV": 1.82}, {"from": "4 Ru", "site_eV": 1.73, "jump_Å": 1.8, "through": "3 Ru", "top_eV": 2.23}]}}}}, "doubts": ["Some of these results are doubtful; see the notes after them."], "notes_on_the_results": {"doubts": ["In cell 1, at the lowest site one of the host's Ru atoms has moved 2.4 Å, to another place. The search can miss lower sites of that sort, and the way to this one wasn't calculated.", "The mean activation energies are over only 2 of the 3 cells."]}, "run_times": ["r²SCAN relaxation of the glass alone, in VASP, 3 runs (100 atoms): 416 to 530 s each on 16 vCPUs (Intel Xeon).", "a map of the guest's sites and hops on the learned potential PET-MAD-S 1.6, 3 runs (101 atoms): 3,751 to 4,645 s each on 32 vCPUs (AMD EPYC, Intel Xeon).", "r²SCAN single points, relaxations and vibrations at the guest's sites, in VASP, 6 runs (101 atoms): 598 to 3,739 s each on 32 vCPUs (AMD EPYC, Intel Xeon).", "final r²SCAN single point without spin, in VASP, 9 runs (100 to 101 atoms): 1,121 to 2,088 s each on 32 vCPUs (AMD EPYC, Intel Xeon).", "final r²SCAN single point with spin, in VASP, 3 runs (100 atoms): 2,387 to 4,649 s each on 32 vCPUs (AMD EPYC).", "r²SCAN single points with and without spin, in VASP, 6 runs (101 atoms): 595 to 1,682 s each on 16 vCPUs (AMD EPYC, Intel Xeon).", "final PBEsol single point without spin, in VASP, 9 runs (100 to 101 atoms): 413 to 635 s each on 32 vCPUs (AMD EPYC, Intel Xeon).", "final RPBE single point without spin, in VASP, 9 runs (100 to 101 atoms): 385 to 654 s each on 32 vCPUs (AMD EPYC, Intel Xeon).", "r²SCAN relaxation of the glass with its guest taken out, in VASP, 10 runs (100 atoms): 626 to 3,103 s each on 16 vCPUs (AMD EPYC, Intel Xeon).", "r²SCAN single points, saddles and vibrations along the guest's chains of hops, in VASP, 3 runs (101 atoms): 10,962 to 28,461 s each on 32 vCPUs (AMD EPYC, Intel Xeon).", "the guest in the host's atoms' places, on the learned potential PET-MAD-S 1.6, 3 runs (101 atoms): 1,285 to 1,616 s each on 32 vCPUs (AMD EPYC, Intel Xeon).", "r²SCAN single points of the guest's gas or crystal, in VASP (2 atoms): 250 s on 16 vCPUs (Intel Xeon).", "PBEsol single points of the guest's gas or crystal, in VASP (2 atoms): 228 s on 16 vCPUs (AMD EPYC).", "RPBE single points of the guest's gas or crystal, in VASP (2 atoms): 241 s on 16 vCPUs (AMD EPYC)."]}